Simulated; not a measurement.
{"formula": "LaRuGe", "space_group": "I4/mmm", "property": "optical response and colour of a metal", "method": {"name": "r²SCAN", "program": "dft", "known_error": "In our tests on 21 metals, its reflectance near 633 nm missed the measured one by 4 percentage points in the median, but by 19 to 28 in copper, TiN and AuAl₂, and in an earlier test by 38 in VN."}, "notes": ["The spectrum is that of independent particles, without local fields or spin–orbit coupling. The free electrons' damping isn't calculated, but taken as 0.1 eV. The transitions between bands are smeared by 0.1 eV, and their lifetimes, which would smooth peaks and dips, are left out.", "A reflectance is a flat surface's at normal incidence, and the colour is that of its mirror reflection in daylight. They and ε are means over polarisations. The film is free-standing and has that mean ε, and the sunlight is AM1.5G. The sphere is far smaller than the wavelength, and a value for a range is a mean over photon energy. The dip is the lowest clear local minimum from 390 to 750 nm, and its place is only rough.", "r²SCAN misplaces the f levels of La, so the transitions from or to them are unreliable.", "The lowest plasmon is taken as the first energy at which ε₁ rises through zero with an ε₂ under 2, or under 5 if that zero is sharp. The strongest peak of energy loss can lie far higher. Over 8 eV ε₁ often grazes zero, so the plasmon can be many eV wide, and another zero could have counted. Its energy hasn't been tested against measurement."], "structure": {"cell": {"a": 4.334, "c": 14.327}, "sites": [["La", "4e", 0, 0, 0.1446], ["Ru", "4c", 0, 0.5, 0], ["Ge", "4e", 0, 0, 0.3998]], "relaxed_in": "r²SCAN", "starting_structure": "a calculated one from the Alexandria database"}, "values": {"unscreened_plasma_energy_of_free_electrons_eV": 2.15, "least_unscreened_plasma_energy_over_polarisations_eV": 1.75, "polarisation_of_plasmon_and_onset": "across c", "lowest_plasmon_eV": 13.77, "interband_onset_eV": null, "reflectance_percent": {"450 nm": 54, "550 nm": 51, "633 nm": 52, "650 nm": 51}, "permittivity_at_633_nm": {"ε1": 10, "ε2": 22}, "dip_in_reflectance": {"wavelength_nm": 720, "reflectance_percent": 49}, "interband_ε2": {"0.5 eV": 22, "0.75 eV": 17, "1 eV": 14, "1.25 eV": 22, "1.5 eV": 22, "2 eV": 23, "3 eV": 11, "5 eV": 8.5}, "colour_CIELAB": {"L*": 77, "a*": 0, "b*": -2, "C*": 2}, "sunlight_absorbed_by_an_opaque_piece_percent": 50, "daylight_through_a_10_nm_film_percent": 20, "width_of_hyperbolic_range_eV": 0.0, "absorption_of_a_small_sphere_in_water_um2_per_um3": {"400 to 700 nm": 13, "700 to 1350 nm": 3.6}, "mean_interband_ε2_from_800_to_2500_nm": 19}, "ground_state": {"method": "r²SCAN", "program": "dft", "energy_above_hull_meV_per_atom": 0, "magnetic_order": "none"}, "notes_on_the_results": {"notes": ["The free electrons' plasma energy is 2.15 eV (2.3 across c and 1.7 along c). The plasmon is given for light polarised across c, where the crystal conducts best. That polarisation's ε₁ first rises through zero at 0.55 eV, but with an ε₂ of 30 that is too damped to count as a plasmon. The lowest zero that is sharp, or has little loss, is the plasmon at 13.77 eV.", "Up to 8 eV, the mean ε₂ of the transitions between bands has local peaks of 27 at 1.4 eV and 13 at 4.3 eV. For light polarised across c, the ε₂ of the transitions between bands is already over 1 at 0.3 eV, the lowest energy that is looked at, so no onset is given. A clear window, in which it stays under 1 just above the plasmon, is looked for only where the plasmon lies under 5 eV.", "At 633 nm, depending on the polarisation, it reflects 52% across c and 50% along c, a contrast of 3 points by the unrounded values.", "Between 0.5 and 5 eV, a small sphere of it in water absorbs with its most prominent peak at 3.28 eV, where its cross-section for each volume is 32 μm² per μm³ and ε is −0.84 + 7.8i for the polarisation that absorbs most. By 5 eV that cross-section has risen further, to 58. The sphere's plasmon needs ε₁ near −3.5 and a small ε₂.", "From 2.50 eV to 3.33 eV, ε₁ is negative for one polarisation and positive for another, and that is the widest of several such stretches. But to count as hyperbolic it has to be larger in size than ε₂ in both, and no such range is 0.05 eV wide. Within that stretch it comes nearest at 2.90 eV, where ε is −4.7 + 12i across c and 4.2 + 11i along c."]}, "run_times": {"this_property": ["r²SCAN single point with independent-particle optics (6 atoms, 512 k-points, 115 bands, k·p interpolation between the k-points): 68 s on 4 vCPUs (AMD EPYC)."]}}